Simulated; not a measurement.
{"formula": "K2B4O7", "space_group": "P-1", "property": "relaxed structure and ground state", "method": {"name": "BLYP", "program": "dft", "in_general": "The crystal is relaxed with density functional theory in a plane-wave PAW code, using BLYP, a GGA functional, with spin. DFT starts from a learned potential's guess (PET-MAD or PET-OMat) where that lies near the starting structure, and from the starting structure too where the guess goes far. A few collinear magnetic orders are tried wherever a moment survives, and the relaxation keeps the starting symmetry unless such an order lowers it. All this is at 0 K, for perfectly ordered crystals, without zero-point energy, spin–orbit coupling, a Hubbard U or long-range dispersion forces."}, "values": {"volume_Å3_per_atom": 12.82, "density_g_per_cm3": 2.32, "formation_energy_eV_per_atom": -2.493, "band_gap_eV": 4.72, "least_direct_gap_eV": 4.76, "magnetic_order": "none"}, "structure": {"cell": {"a": 6.612, "b": 9.911, "c": 10.617, "alpha": 89.01, "beta": 77.47, "gamma": 79.13}, "sites": [["K", "2i", 0.1492, 0.1205, 0.0376], ["K", "2i", 0.1632, 0.5157, 0.1225], ["K", "2i", 0.2644, 0.9915, 0.4116], ["K", "2i", 0.2864, 0.6239, 0.4989], ["B", "2i", 0.0506, 0.1547, 0.7302], ["B", "2i", 0.1787, 0.2933, 0.5424], ["B", "2i", 0.3014, 0.9102, 0.7342], ["B", "2i", 0.3122, 0.3129, 0.7464], ["B", "2i", 0.3636, 0.8033, 0.1589], ["B", "2i", 0.3696, 0.5552, 0.8079], ["B", "2i", 0.3961, 0.2938, 0.3132], ["B", "2i", 0.4311, 0.7702, 0.9067], ["O", "2i", 0.0224, 0.2242, 0.6048], ["O", "2i", 0.1531, 0.8674, 0.1885], ["O", "2i", 0.1513, 0.2346, 0.8027], ["O", "2i", 0.1789, 0.015, 0.6828], ["O", "2i", 0.1955, 0.3109, 0.4107], ["O", "2i", 0.2672, 0.4452, 0.8233], ["O", "2i", 0.2873, 0.8934, 0.8651], ["O", "2i", 0.3064, 0.3451, 0.6073], ["O", "2i", 0.3209, 0.6486, 0.9107], ["O", "2i", 0.3657, 0.2575, 0.1876], ["O", "2i", 0.4448, 0.819, 0.6439], ["O", "2i", 0.4645, 0.7614, 0.2582], ["O", "2i", 0.4838, 0.4264, 0.3034], ["O", "2i", 0.4752, 0.7922, 0.033]], "relaxed_in": "BLYP", "starting_structure": "a measured one from the Crystallography Open Database", "before_relaxation": {"space_group": "P-1", "cell": {"a": 6.484, "b": 9.604, "c": 10.413, "alpha": 89.28, "beta": 77.25, "gamma": 78.75}, "sites": [["K", "2i", 0.1306, 0.1249, 0.0414], ["K", "2i", 0.1639, 0.52, 0.1255], ["K", "2i", 0.2508, 0.9988, 0.4071], ["K", "2i", 0.2876, 0.6257, 0.5026], ["B", "2i", 0.0498, 0.1547, 0.7321], ["B", "2i", 0.1685, 0.3, 0.5461], ["B", "2i", 0.3088, 0.9112, 0.7296], ["B", "2i", 0.3134, 0.3137, 0.7492], ["B", "2i", 0.3668, 0.8075, 0.1562], ["B", "2i", 0.3747, 0.5566, 0.8119], ["B", "2i", 0.3839, 0.2978, 0.3157], ["B", "2i", 0.4431, 0.7772, 0.9055], ["O", "2i", 0.0119, 0.23, 0.6102], ["O", "2i", 0.1519, 0.8687, 0.181], ["O", "2i", 0.1553, 0.2313, 0.8057], ["O", "2i", 0.1762, 0.0121, 0.6775], ["O", "2i", 0.1803, 0.3206, 0.4147], ["O", "2i", 0.2669, 0.4467, 0.8306], ["O", "2i", 0.2982, 0.9015, 0.8621], ["O", "2i", 0.3034, 0.3501, 0.6101], ["O", "2i", 0.329, 0.6545, 0.9134], ["O", "2i", 0.351, 0.2554, 0.1907], ["O", "2i", 0.4554, 0.8167, 0.639], ["O", "2i", 0.4593, 0.7619, 0.2593], ["O", "2i", 0.4749, 0.431, 0.3019], ["O", "2i", 0.4884, 0.8023, 0.0314]]}}, "measured": ["Measured at an unlisted temperature: a = 6.484 Å, b = 9.604 Å, c = 10.413 Å, α = 89.28°, β = 77.25° and γ = 78.75° (Krogh-Moe, Acta Crystallographica B 28, 3089, 1972; COD 2107366). The relaxed volume is 7.5% larger. In the measured cell, the relaxed fractional coordinates put every atom within 0.14 Å of its measured place."], "notes_on_the_results": {"notes": ["Relaxed K₂B₄O₇: space group P-1, 52 atoms in the primitive cell, 12.82 Å³ per atom, 2.32 g/cm³", "Neighbours: K1 has 8 O (6 at 2.72 to 2.95 and 2 at 3.43 to 3.44 Å) [1 more O at 3.54 Å]. K2 has 7 O at 2.70 to 3.44 Å [1 more O at 3.55 Å]. K3 has 11 O at 2.77 to 3.59 Å and 1 K at 3.57 Å [2 more O at 3.93 to 4.01 Å]. K4 has 8 O at 2.72 to 3.07 Å [1 more O at 3.45 Å]. B1, B4, B7 and B8 have 4 O at 1.45 to 1.53 Å. B2, B3, B5 and B6 have 3 O at 1.37 to 1.40 Å. O1 and O9 have 2 B at 1.39 to 1.52 Å (118 to 121° apart) and 3 K (1 at 2.70 to 2.72 and 2 at 3.07 to 3.44 Å). O2, O3, O7, O8 and O12 have 2 B at 1.37 to 1.52 Å (117 to 139° apart) and 2 K at 2.72 to 2.99 Å. O4 and O6 have 2 B at 1.37 to 1.51 Å (130 to 136° apart) and 2 K (1 at 2.73 to 2.82 and 1 at 3.16 to 3.31 Å). O5 has 2 B at 1.39 and 1.48 Å (125° apart) and 2 K at 3.07 and 3.11 Å. O10 has 2 B at 1.45 and 1.47 Å (111° apart) and 3 K (1 at 2.81, 1 at 2.87 and 1 at 3.58 Å). O11 and O13 have 2 B at 1.39 to 1.53 Å (118 to 121° apart) and 3 K at 2.80 to 3.28 Å. O14 has 2 B at 1.38 and 1.46 Å (136° apart) and 1 K at 2.73 Å. The shortest K–B distance is 3.15 Å and K–K 3.38 Å.", "Formation energy: −2.493 eV per atom, from bcc K (space group Im-3m), α-rhombohedral B (space group R-3m) and O₂ molecules.", "Magnetism: no moments survive from a start with parallel spins.", "Band gap (BLYP): 4.72 eV, indirect, from the zone-boundary point k = (0.5, 0.5, 0) to Γ. The least direct gap is 4.76 eV, at Γ. Here k is in the reciprocal axes of the conventional cell."]}, "run_times": {"this_calculation": ["The learned potential PET-MAD, first guess at the structure, which DFT may not use (52 atoms): 28 s on 4 vCPUs (Intel Xeon).", "BLYP single point, 2 runs (52 atoms): 30 s (18 k-points, spin-polarised) and 37 s (72 k-points) on 16 vCPUs (Intel Xeon).", "BLYP relaxation (52 atoms, 18 k-points, 7 steps): 1.7 min on 16 vCPUs (Intel Xeon).", "BLYP single point with band energies, 2 runs (52 atoms, 18 k-points): 20 s (bands at 29 k-points) and 89 s (bands at 94 k-points) on 16 vCPUs (Intel Xeon).", "Together these used 76 vCPU-minutes."]}}